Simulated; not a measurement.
{"formula": "MoN", "space_group": "P6_3mc", "property": "a first look at the mean thermal expansion and, from orthorhombic up, each axis's", "method": {"name": "quasi-harmonic phonons in a learned potential, starting from the crystal as relaxed in r²SCAN", "program": "the learned potential PET-MAD", "settings": {"potential": "PET-MAD"}, "in_general": "The potential, not DFT, relaxes the crystal, whose phonons are calculated with it pulled and pushed. Grüneisen's relation gives the expansion, at the volume of 0 K. A potential's phonons can change erratically with strain. Which axis expands most is often wrong. The potential gives the forces and stresses. Our own scripts relax the crystal and take its compliance and force constants by finite differences, phonopy interpolates those, and the scripts sum over the modes."}, "caution": "Some of these results are doubtful; see the notes after them.", "structure": {"cell": {"a": 5.737, "c": 5.638}, "sites": [["Mo", "2a", 0, 0, 0], ["Mo", "6c", 0.4858, 0.5142, 0.0066], ["N", "2b", "1/3", "2/3", 0.7313], ["N", "6c", 0.1665, 0.8335, 0.263]], "relaxed_in": "r²SCAN", "starting_structure": "a measured one from the Crystallography Open Database"}, "values": {"mean_linear_thermal_expansion_at_300_K_by_a_learned_potential_in_10⁻⁶/K": null, "mean_linear_thermal_expansion_from_300_to_1000_K_by_a_learned_potential_in_10⁻⁶/K": null, "mean_Grüneisen_parameter_at_300_K_by_a_learned_potential": null, "thermal_pressure_coefficient_at_300_K_by_a_learned_potential_in_MPa/K": null, "Reuss_bulk_modulus_at_300_K_by_a_learned_potential_in_GPa": null, "heat_capacity_at_constant_pressure_at_300_K_by_a_learned_potential_in_J/(K·mol_of_atoms)": null, "thermal_expansion_along_a_at_300_K_by_a_learned_potential_in_10⁻⁶/K": null, "thermal_expansion_along_b_at_300_K_by_a_learned_potential_in_10⁻⁶/K": null, "thermal_expansion_along_c_at_300_K_by_a_learned_potential_in_10⁻⁶/K": null}, "notes_on_the_results": {"notes": ["Thermal expansion, quasi-harmonic to first order, in the learned potential PET-MAD, which learned r²SCAN: not settled, since on a structure that the potential relaxed and DFT didn't, the crystal's phonons, averaged over its pulls and pushes, have an imaginary mode of 169i cm⁻¹ at q = (0.04, 0, 0.05), which has 89% of its kinetic energy on Mo. It may be unstable, or turn so under a slight strain, but a potential can also invent such a mode. Here q is in the reciprocal axes of the conventional cell."]}, "run_times": {"this_calculation": ["The learned potential PET-MAD, relaxation (16 atoms): 13 s on 4 vCPUs (Intel Xeon).", "The learned potential PET-MAD, relaxation, and quasi-harmonic phonons in supercells (16-atom unit cell): 2.3 min on 4 vCPUs (Intel Xeon).", "Together these used 10 vCPU-minutes."]}}